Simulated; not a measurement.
{"formula": "Zn3(PO4)2", "space_group": "C2/c", "property": "surface energy and band edges", "of": {"face": "(1 1 0)", "termination": "O, with O at 0.24 Å, O at 0.46 Å and Zn at 0.64 Å beneath it as cut"}, "method": {"name": "r²SCAN on a slab", "program": "dft"}, "notes": ["Those differ slightly, which adds to the error of any difference between the runs, and can by itself fail a check.", "The cut breaks 8.2 Zn–O (1.89 to 1.95 Å) bonds per nm², for the two new faces together.", "The slab is bare and stoichiometric. A learned potential (PET-OMat) chose its cut and starting positions, from which r²SCAN relaxed it.", "The remaining notes are on the crystal's structure and ground state.", "The gap in r²SCAN is typically 20 to 30% too narrow, by our tests."], "caution": "Some of these results are doubtful; see the notes after them.", "structure": {"cell": {"a": 8.192, "b": 5.647, "c": 14.971, "beta": 105.07}, "sites": [["Zn", "4e", 0, 0.2479, 0.25], ["Zn", "8f", 0.2323, 0.4456, 0.9323], ["P", "8f", 0.1597, 0.4296, 0.6286], ["O", "8f", 0.0074, 0.4702, 0.3542], ["O", "8f", 0.1191, 0.1942, 0.5779], ["O", "8f", 0.209, 0.0813, 0.2789], ["O", "8f", 0.2173, 0.3931, 0.0629]], "relaxed_in": "r²SCAN", "starting_structure": "a measured one from the Crystallography Open Database", "slab": {"atoms": 78, "thickness_A": 13.8, "surface_cell": {"a": 4.97, "b": 14.73, "gamma": 96.9}}}, "values": {"surface_energy_J_per_m2": null, "ionisation_energy_eV": null, "electron_affinity_eV": null}, "ground_state": {"method": "r²SCAN", "program": "dft", "energy_above_hull_meV_per_atom": 0, "magnetic_order": "none"}, "notes_on_the_results": {"notes": ["More than 3.5 Å below the face, neighbouring atoms move 0.6 Å against each other as the slab relaxes, so it may no longer be a piece of this crystal. So its figures are unreliable, and none is given as a value."], "on_the_method": {"known_error": "None applies, since it gives no value."}}, "run_times": {"this_property": ["The learned potential PET-OMat, first guess at the structure, which DFT may not use (26 atoms): 10 s on 4 vCPUs (Intel Xeon).", "The learned potential PET-OMat, screening and relaxations of candidate slabs, 3 runs (at most 128 atoms): from 2.1 min (1 face) to 11 min (15 faces) on 16 vCPUs, summing to 17 min.", "r²SCAN relaxation in a fixed cell, 5 runs (cell with vacuum): from 16 s (26 atoms, 16 k-points, 9 steps) to 62 s (78 atoms, 8 k-points, 9 steps) on 16 vCPUs (AMD EPYC), summing to 3.5 min.", "r²SCAN single point, 6 runs (cell with vacuum): from 13 s (26 atoms, 25 k-points) to 45 s (130 atoms, 10 k-points) on 16 vCPUs (AMD EPYC), summing to 2.6 min.", "r²SCAN single point, 4 runs (26 atoms): from 10 s (9 k-points, cell with vacuum) to 24 s (60 k-points) on 4 vCPUs (AMD EPYC), summing to 71 s.", "r²SCAN single point with band energies, 2 runs (cell with vacuum): 50 s (52 atoms, 25 k-points, bands at 38 k-points) and 2.6 min (130 atoms, 10 k-points, bands at 22 k-points) on 16 vCPUs (AMD EPYC).", "r²SCAN single point with band energies, 2 runs (26 atoms, bands at 1 k-point): 9 s (15 k-points) and 13 s (30 k-points) on 4 vCPUs (AMD EPYC).", "HSE06 single point (26 atoms, 15 k-points): 15 s on 16 vCPUs (AMD EPYC).", "HSE06 single point, 2 runs (cell with vacuum): 1.8 min (26 atoms, 9 k-points) and 40 min (78 atoms, 3 k-points) on 16 vCPUs (AMD EPYC).", "Together these used 18 vCPU-hours.", "These runs were for 3 cuts of its faces together."]}}